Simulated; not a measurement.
{"formula": "LiWF6", "space_group": "P-1", "property": "magnetic ordering temperature, exchange couplings and magnons", "method": {"name": "r²SCAN+U (U = 3 eV on W) fit to collinear orders' energies, with a classical Monte Carlo", "program": "The DFT code and UppASD 6.0.2", "known_error": "On oxides and fluorides with a U it was mostly too low, and came within a quarter of the measured ordering temperature for 7 of 9 in our first test but only 1 of 11 in a second, where it gave 0.1 to 2 times the measured one, and it was far too high for a ferromagnetic iodide."}, "notes": ["These values belong to the calculated collinear order, which may well not be the real one, and another order would have others.", "The couplings are from the energies of collinear orders, with the relaxed crystal held. 20 runs were made, in cells of up to 32 atoms. The k-meshes have 24 to 60 points.", "The model leaves out anisotropy, which can hold a collinear order against a small gain.", "The Curie–Weiss temperature is much rougher than an ordering temperature, and can have the wrong sign where couplings compete.", "A coupling's neighbours are the number of such pairs that an atom of its first site has, on average.", "With the same couplings, quantum spins S would have mean-field and Curie–Weiss temperatures (S + 1)/S times as large as these classical ones.", "With a U the couplings and magnons may still be too strong. Classical spins order too low, which can hide that in the temperature.", "The values leave out spin–orbit coupling.", "The remaining notes are on the crystal's structure and ground state.", "The gap in r²SCAN+U may be too narrow, but a U on Mo or W can also open a gap in a crystal that is really a metal.", "The magnetic orders were compared without spin–orbit coupling, which is strong on W, and can change which is lowest.", "r²SCAN+U can choose the wrong magnetic order, or give one to a crystal that really has none.", "A U can give moments to a compound with one d electron that really has none, as it does the metal SrVO₃, and VO₂, whose ions really pair."], "caution": "The crystal's structure or ground state is in some doubt; see the notes after the results.", "structure": {"cell": {"a": 5.081, "b": 5.014, "c": 5.333, "alpha": 64.19, "beta": 63.65, "gamma": 61.81}, "sites": [["Li", "1a", 0, 0, 0], ["W", "1h", 0.5, 0.5, 0.5], ["F", "2i", 0.1359, 0.7393, 0.7392], ["F", "2i", 0.2573, 0.6359, 0.2506], ["F", "2i", 0.3676, 0.1493, 0.7439]], "relaxed_in": "r²SCAN+U (U = 3 eV on W)", "starting_structure": "a calculated one from the Alexandria database"}, "values": {"curie_temperature_K": null, "mean_field_temperature_K": null, "curie_weiss_temperature_K": 0.16, "model_keeps_the_order": false, "magnon_bandwidth_meV": null, "mean_spins_with_what_they_induce_μB": {"W": 1.0}, "chief_couplings": [{"pair": "W–W", "distance_Å": 5.01, "neighbours": 2, "J_meV": 0.01}, {"pair": "W–W", "distance_Å": 5.08, "neighbours": 2, "J_meV": -0.01}, {"pair": "W–W", "distance_Å": 5.33, "neighbours": 2, "J_meV": 0.02}, {"pair": "W–W", "distance_Å": 5.5, "neighbours": 2, "J_meV": -0.02}, {"pair": "W–W", "distance_Å": 5.5, "neighbours": 2, "J_meV": 0.02}, {"pair": "W–W", "distance_Å": 7.39, "neighbours": 2, "J_meV": 0.0}]}, "ground_state": {"method": "r²SCAN+U", "program": "dft", "energy_above_hull_meV_per_atom": 0, "magnetic_order": "ferromagnetic", "kind_of_order_is_decided_in_this_method": false}, "notes_on_the_results": {"notes": ["They are fitted to E = −Σ J e·e over pairs of unit vectors, so a positive J favours parallel spins. There are 7 couplings, out to 7.4 Å, which take in those of longer bonds. Of the couplings, 1 is too small to tell from none, and taken as none. The fit misses the energies by 0.00 meV per spin, where those energies span 0.12 meV per spin.", "All of one atom's couplings add up to: W +0.04 meV.", "Cooled in UppASD, the model ends in a spiral with a period of about 9.2 Å, 0.02 meV per spin below this order. That gain is 52.0% of the cooled state's energy. In that state the W–W pairs at 5.01 Å that are parallel in this order have a mean cosine of −0.50, and the W–W pairs at 5.50 Å that are parallel in this order have a mean cosine of −0.04.", "In a classical Monte Carlo (UppASD) the cooled state orders at 0.18 K, against 0.33 K in mean field. Since that state isn't the collinear order that was calculated, neither of its temperatures is given as a value.", "The remaining notes are on the crystal's structure and ground state.", "The magnetic order is undecided, since the lowest states are too close to rank with confidence.", "The gap depends on the order: in r²SCAN+U and on the same k-points, another state, with opposed spins and no net moment, has a gap that is 0.08 eV wider."]}, "run_times": {"this_property": ["r²SCAN+U single point, 20 runs (spin-polarised): from 4 s (16 atoms, 60 k-points) to 16 s (32 atoms, 3×3×3 k-mesh) on 16 vCPUs, summing to 2.8 min.", "UppASD, classical Heisenberg Monte Carlo temperature scan with the model's ground state (1 spin and 6 couplings per cell, supercells of some thousands of spins): 26 s on 16 vCPUs (Intel Xeon).", "Together these used 52 vCPU-minutes."]}}